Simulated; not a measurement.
{"formula": "Ca3P", "space_group": "P2_1/m", "property": "relaxed structure and formation energy", "method": {"name": "r²SCAN+rVV10", "program": "dft", "known_error": "On crystals of molecules or chains in our tests, it missed measured formation enthalpies by 0.07 eV per atom and volumes by 3% on average. Its competing phases and elements may have used any of our builds. Put on one zero, their energies agreed within 0.13 meV per atom in nine of ten, but about one magnetic run in fifty ended in another state."}, "notes": ["A learned potential took the relaxation's first steps, and DFT finished it. No distortion of lower symmetry was looked for, except any that an order of spins or orbitals brings, so the crystal may be unstable against one.", "The hull is built from a list of measured and predicted phases of these elements, in the same method. Most of those were relaxed by a learned potential and then loosely by DFT, which in a few left the potential's cell as it was.", "The states at the Fermi level are averaged over about 0.1 eV.", "A label such as Ca1 counts that element's sites, in the structure's order.", "The formation energy is relative to fcc Ca and black P (measured enthalpies usually start from red P or else from white P, which lies higher).", "Our list of phases has no other structure of this formula, so none was compared."], "caution": "Some of these results are doubtful; see the notes after them.", "values": {"formation_energy_eV_per_atom": -0.758, "energy_above_hull_meV_per_atom": 96, "cohesive_energy_eV_per_atom": 3.31, "band_gap_eV": 0.0, "states_at_fermi_level_per_eV_per_atom": 0.31, "unenhanced_sommerfeld_coefficient_mJ_per_K2_per_mol_of_atoms": 0.73, "density_g_per_cm3": 1.92, "volume_Å3_per_atom": 32.76, "magnetic_order": "antiferromagnetic", "kind_of_order_is_decided_in_this_method": true, "net_moment_μB_per_formula_unit": 0.0, "dimensions_of_bonding": 1, "is_polar": false, "nearest_neighbours_Å": {"Ca–P": 2.87}, "neighbours": {"Ca1": "2 P at 2.96 Å (82° apart)", "Ca2": "2 P at 2.87 Å (85° apart)", "Ca3": "3 P (2 at 2.88 and 1 at 3.00 Å) [CaP₃, with angles of 85 and 100°]", "P": "7 Ca at 2.87 to 3.00 Å"}, "shortest_distances_of_other_pairs_Å": {"Ca–Ca": 3.39}, "lowest_mixture_of_other_formulas": [{"formula": "Ca5P3", "space_group": "P6_3/mcm", "share_of_atoms": 0.667, "formation_energy_eV_per_atom": -1.28, "structure_is_by_analogy": true}, {"formula": "Ca", "share_of_atoms": 0.333}], "energy_above_that_mixture_meV_per_atom": 96}, "structure": {"cell": {"a": 7.142, "b": 3.879, "c": 9.905, "beta": 107.23}, "sites": [["Ca", "2e", 0.0329, 0.25, 0.3145], ["Ca", "2e", 0.5732, 0.25, 0.3468], ["Ca", "2e", 0.713, 0.25, 0.9725], ["P", "2e", 0.2841, 0.25, 0.8121]], "relaxed_in": "r²SCAN+rVV10", "before_relaxation": {"source": "a calculated one from the Alexandria database", "space_group": "P2_1/m", "cell": {"a": 7.229, "b": 3.861, "c": 9.983, "beta": 107.53}, "sites": [["Ca", "2e", 0.0335, 0.25, 0.3104], ["Ca", "2e", 0.5801, 0.25, 0.3491], ["Ca", "2e", 0.7096, 0.25, 0.9715], ["P", "2e", 0.2849, 0.25, 0.8127]]}}, "notes_on_the_results": {"notes": ["Through their 2 P, Ca1 and Ca2 each share edges with 2 Ca, and corners with 8 Ca (Ca–P–Ca 80 to 159°). Through its 3 P, Ca3 shares edges with 4 Ca, and corners with 10 Ca (Ca–P–Ca 80 to 159°).", "The strongest bonds, judged by their lengths, form chains, and the shortest contact between those is Ca–Ca at 3.78 Å.", "DFT often gives a metal weak moments that the real one lacks, so this one's may not be real.", "The Ca–Ca contact of 3.78 Å isn't counted as a bond, but is at most 5% longer than the bonds in Ca metal, so the crystal's bonding may well be three-dimensional after all."]}, "run_times": {"relaxation_and_ground_state": ["The learned potential PET-MAD, first guess at the structure, which DFT may not use (8 atoms): 10 s on 4 vCPUs (AMD EPYC).", "r²SCAN+rVV10 single point, 2 runs (8 atoms): 13 s (120 k-points, light settings) and 32 s (36 k-points, spin-polarised) on 4 vCPUs (Intel Xeon).", "r²SCAN+rVV10 single point, 8 runs (spin-polarised, light settings): from 6 s (8 atoms, 120 k-points) to 29 s (16 atoms, 60 k-points) on 16 vCPUs, summing to 2.2 min.", "r²SCAN+rVV10 relaxation, 7 runs: from 14 s (8 atoms, 140 k-points, spin-polarised, 7 steps) to 67 s (16 atoms, 72 k-points, spin-polarised, 6 steps) on 16 vCPUs, summing to 3.8 min.", "r²SCAN+rVV10 single point with band energies (16 atoms, 168 k-points, bands at 156 k-points, spin-polarised): 69 s on 16 vCPUs (Intel Xeon).", "Together these used 2.0 vCPU-hours."]}}